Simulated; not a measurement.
{"material": "amorphous B₃₃Si₂₇Ti₂₁Zr₁₉ oxide", "family": "silicate glasses and oxynitrides", "design": {"base": "B", "second": "Ti", "second_percent": 21, "third": "Si", "third_percent": 27, "fourth": "Zr", "fourth_percent": 19, "nitrogen": 0}, "nominal_atomic_percent": {"B": 11.64, "O": 64.73, "Si": 9.52, "Ti": 7.41, "Zr": 6.7}, "method": "One cell of this glass, which learned potentials quenched from the melt and DFT then relaxed. One cell's values scatter about the glass's. Springs kept the hot anions from pairing. So fast a quench leaves more disorder than a real glass has, and the composition may really crystallise or unmix. VASP then calculated the cells in r²SCAN+rVV10 at one k-point, without spin. A cell counts as relaxed if no force is over 0.15 eV/Å. A learned potential proposes how the ions follow a strain or a field, and directions in which it slides are pinned. That can leave one cell's modulus a fifth too high. The moduli are Voigt's averages, an upper bound. Neighbours are counted within 1.32 times the cation's usual distance to its three nearest anions, and their means are over the cations. The mean bond length averages each kind of bond's median. The formation energy is from the elements' crystals and molecules, whose runs had their own cutoff and k-meshes, with no correction. The electrons' responses are plain r²SCAN's. The spectrum is of independent electrons on a finer mesh, with the empty bands raised by HSE06's shift. Tauc's line is fitted where α is 30,000 to 200,000 per cm, and no gap is given where it ends well below the cells' lowest transitions. The index is at 633 nm, from ε∞ in a finite field, with that spectrum's dispersion.", "check_against_measurements": {"summary": "Against measurements on dense films and bulk glasses of oxides and oxynitrides, this method's mean error, and its root-mean-square error in a change, were: density 1% low and 5% (45 cases); Young's modulus 18% low and 21% (29 cases); index 1% high and 3% (34 cases); dielectric constant κ 3% low and 37% (76 cases); Tauc gap 13% low and 23% (31 cases, and 1 with no value). Over amorphous materials of all sorts, they were 1% high and 2% for 50 bond lengths, and 1% high and 13% for 53 coordination numbers. No formation energy or thermal conductivity was compared.", "properties": {"density": {"bar": "met", "least_change_taken_as_resolved": "12%"}, "Young's modulus": {"bar": "missed, with an error in a change of 21% (23% among films), against a bar of 11% and 64% for predicting no change", "least_change_taken_as_resolved": "26%"}, "refractive index": {"bar": "missed, with an error in a change of 4.1% among films, against a bar of 3.5% and 19% for predicting no change", "least_change_taken_as_resolved": "7%"}, "dielectric constant κ": {"bar": "missed, with an error in a change of 37% (45% among films), against a bar of 15% and 90% for predicting no change", "least_change_taken_as_resolved": "57%"}, "Tauc gap": {"bar": "missed, with an error in a change of 23%, against a bar of 9% and 39% for predicting no change", "least_change_taken_as_resolved": "26%"}, "mean bond length": {"bar": "missed, with an error in a change of 2.7% among films, against a bar of 2% and 22% for predicting no change", "least_change_taken_as_resolved": "4%"}, "mean coordination number": {"bar": "missed, with an error in a change of 13% (15% among films), against a bar of 10% and 69% for predicting no change", "least_change_taken_as_resolved": "17%"}}}, "atoms_in_the_cell": {"B": 12, "O": 66, "Si": 10, "Ti": 7, "Zr": 7}, "density_g_per_cm3": 2.803, "youngs_modulus_gpa": 54.198, "mean_coordination": 4.083, "mean_bond_length_angstrom": 1.717, "formation_energy_ev_per_atom": -3.003, "static_dielectric_constant": 7.198, "refractive_index": 1.716, "tauc_gap_ev": 4.952, "bulk_modulus_gpa": 44.125, "shear_modulus_gpa": 20.921, "electronic_dielectric_constant": 2.867, "hse06_gap_between_levels_at_gamma_ev": 4.785, "failures": [], "structure_from_the_learned_potential": {"cubic_cell_side_angstrom": 11.256, "positions_angstrom": {"B": [[10.89, 0.539, 1.555], [10.078, 3.158, 9.609], [4.883, 10.059, 0.091], [8.538, 0.483, 2.361], [6.177, 6.736, 0.276], [4.0, 2.447, 8.11], [4.428, 5.235, 10.782], [5.817, 4.021, 2.268], [0.076, 1.101, 8.634], [9.678, 4.758, 2.969], [5.831, 8.674, 6.545], [1.68, 2.043, 1.288]], "O": [[9.847, 1.006, 2.298], [9.132, 3.486, 10.457], [0.225, 10.264, 3.618], [4.869, 6.478, 11.162], [9.691, 5.815, 8.152], [2.692, 1.713, 0.488], [6.474, 9.389, 3.253], [1.446, 9.944, 6.017], [4.572, 3.544, 1.963], [3.104, 4.895, 11.105], [1.064, 5.383, 7.33], [2.729, 5.485, 2.822], [7.836, 2.081, 7.651], [0.822, 1.146, 1.936], [8.282, 8.132, 8.81], [3.874, 1.912, 9.393], [4.62, 9.432, 1.263], [10.026, 1.772, 9.019], [2.905, 10.192, 3.772], [6.421, 0.63, 5.976], [2.979, 6.711, 5.573], [6.132, 4.67, 3.436], [5.958, 5.751, 5.856], [7.699, 1.013, 10.099], [8.652, 10.847, 8.191], [11.109, 3.868, 9.114], [0.62, 6.074, 0.96], [6.872, 5.772, 8.295], [1.642, 9.671, 1.427], [0.584, 6.426, 9.6], [6.199, 10.161, 10.892], [9.043, 10.088, 5.55], [1.076, 1.348, 9.462], [6.73, 3.237, 5.556], [5.817, 1.259, 0.586], [7.182, 8.82, 6.36], [2.316, 7.946, 7.996], [1.34, 3.316, 1.691], [7.928, 0.501, 3.536], [8.965, 5.781, 2.463], [0.025, 0.248, 7.603], [1.577, 7.989, 3.4], [1.511, 3.1, 4.555], [10.292, 4.499, 4.146], [10.786, 10.909, 0.548], [3.894, 10.635, 10.62], [5.086, 9.543, 5.794], [4.176, 5.557, 7.892], [8.043, 11.217, 1.213], [10.596, 1.44, 4.983], [6.442, 7.561, 1.318], [10.577, 8.9, 7.385], [7.227, 6.114, 10.913], [5.184, 4.221, 10.336], [3.533, 1.187, 5.299], [5.302, 7.764, 7.38], [4.215, 3.994, 5.072], [2.868, 10.883, 7.974], [4.534, 7.658, 3.187], [5.245, 2.429, 7.556], [9.611, 6.189, 10.831], [9.815, 3.664, 2.046], [6.805, 3.883, 1.332], [2.899, 2.856, 7.434], [1.327, 10.082, 10.032], [11.047, 8.38, 11.213]], "Si": [[6.539, 2.076, 6.656], [1.585, 9.577, 3.06], [0.618, 9.737, 0.196], [5.605, 6.151, 7.391], [11.211, 5.383, 8.495], [5.769, 4.41, 4.977], [6.962, 0.268, 0.068], [8.476, 1.086, 8.722], [11.093, 6.785, 10.997], [5.541, 8.534, 2.27]], "Ti": [[8.806, 9.234, 7.422], [2.625, 6.349, 7.273], [8.298, 6.416, 9.225], [2.937, 2.854, 5.572], [2.74, 0.368, 9.625], [3.001, 6.976, 3.791], [2.016, 4.992, 1.302]], "Zr": [[4.546, 2.649, 0.151], [1.152, 9.511, 8.017], [8.507, 4.745, 0.774], [10.881, 10.855, 5.45], [7.129, 10.424, 4.814], [3.329, 10.576, 5.678], [11.083, 2.731, 3.584]]}}, "structure_relaxed_by_dft": {"cubic_cell_side_angstrom": 11.307, "positions_angstrom": {"B": [[10.924, 0.518, 1.568], [10.134, 3.17, 9.624], [4.903, 10.126, 0.092], [8.561, 0.478, 2.389], [6.21, 6.766, 0.268], [4.007, 2.451, 8.142], [4.458, 5.264, 10.803], [5.859, 4.071, 2.271], [0.072, 1.098, 8.661], [9.77, 4.774, 2.956], [5.842, 8.723, 6.605], [1.686, 2.049, 1.284]], "O": [[9.885, 0.967, 2.33], [9.197, 3.517, 10.48], [0.237, 10.316, 3.642], [4.908, 6.513, 11.166], [9.741, 5.856, 8.204], [2.683, 1.707, 0.47], [6.482, 9.409, 3.292], [1.442, 9.996, 6.066], [4.618, 3.596, 1.92], [3.139, 4.925, 11.166], [1.057, 5.421, 7.338], [2.733, 5.509, 2.853], [7.855, 2.078, 7.696], [0.791, 1.177, 1.924], [8.314, 8.165, 8.849], [3.871, 1.91, 9.426], [4.66, 9.492, 1.272], [10.07, 1.777, 9.042], [2.909, 10.243, 3.814], [6.45, 0.63, 6.007], [3.003, 6.756, 5.608], [6.145, 4.681, 3.471], [5.968, 5.767, 5.895], [7.754, 1.021, 10.148], [8.707, 10.896, 8.239], [11.164, 3.873, 9.11], [0.632, 6.047, 0.956], [6.893, 5.811, 8.338], [1.664, 9.737, 1.445], [0.602, 6.416, 9.647], [6.22, 10.249, 10.937], [9.077, 10.133, 5.594], [1.074, 1.345, 9.493], [6.745, 3.252, 5.605], [5.84, 1.319, 0.557], [7.194, 8.892, 6.429], [2.308, 7.979, 8.026], [1.395, 3.327, 1.709], [7.953, 0.485, 3.572], [9.06, 5.802, 2.446], [0.019, 0.244, 7.628], [1.588, 8.026, 3.403], [1.528, 3.074, 4.558], [10.397, 4.52, 4.136], [10.838, 10.924, 0.568], [3.907, 10.691, 10.669], [5.087, 9.593, 5.854], [4.185, 5.584, 7.939], [8.043, 0.007, 1.228], [10.646, 1.437, 4.996], [6.44, 7.57, 1.34], [10.613, 8.953, 7.437], [7.283, 6.165, 10.967], [5.201, 4.233, 10.355], [3.555, 1.191, 5.359], [5.313, 7.789, 7.417], [4.228, 4.0, 5.109], [2.864, 10.937, 8.023], [4.512, 7.698, 3.179], [5.255, 2.417, 7.592], [9.666, 6.242, 10.877], [9.896, 3.668, 2.027], [6.877, 3.972, 1.36], [2.909, 2.888, 7.468], [1.33, 10.132, 10.081], [11.166, 8.385, 11.279]], "Si": [[6.556, 2.077, 6.695], [1.597, 9.625, 3.08], [0.641, 9.772, 0.205], [5.618, 6.177, 7.433], [11.264, 5.402, 8.52], [5.786, 4.424, 5.013], [6.983, 0.304, 0.065], [8.517, 1.087, 8.761], [11.169, 6.791, 11.048], [5.554, 8.569, 2.285]], "Ti": [[8.837, 9.279, 7.464], [2.631, 6.375, 7.306], [8.331, 6.45, 9.26], [2.948, 2.858, 5.604], [2.741, 0.362, 9.669], [2.997, 7.004, 3.816], [2.053, 5.003, 1.319]], "Zr": [[4.528, 2.673, 0.121], [1.14, 9.54, 8.056], [8.583, 4.776, 0.755], [10.916, 10.901, 5.475], [7.152, 10.466, 4.848], [3.336, 10.621, 5.719], [11.143, 2.729, 3.591]]}}, "run_times": ["melt and quench on the learned potential PET-MAD-S 1.6 (with VASP's single points, to correct its pressure), 6 runs (102 atoms): 7,129 to 11,233 s each on 4 vCPUs (AMD EPYC).", "r²SCAN+rVV10 relaxation in VASP, 6 runs (102 atoms): 408 to 2,495 s each on 16 vCPUs (AMD EPYC).", "r²SCAN response to a field in VASP, 4 runs (102 atoms): 2,308 to 3,380 s each on 16 vCPUs (AMD EPYC).", "r²SCAN+rVV10 force constants in VASP, 4 runs (102 atoms): 789 to 1,081 s each on 16 vCPUs (AMD EPYC).", "r²SCAN+rVV10 elastic constants in VASP, 5 runs (102 atoms): 874 to 2,311 s each on 16 vCPUs (AMD EPYC).", "HSE06 levels in VASP, 4 runs (102 atoms): 138 to 273 s each on 16 vCPUs (AMD EPYC, Intel Xeon).", "r²SCAN optical spectrum in VASP, 4 runs (102 atoms): 538 to 968 s each on 16 vCPUs (AMD EPYC).", "r²SCAN+rVV10 elastic constants in VASP, with no result: 987 s on 16 vCPUs (AMD EPYC)."]}